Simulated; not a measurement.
{"formula": "Sr2CuO2IBr", "space_group": "I4mm", "property": "electric field gradients and quadrupole couplings", "method": {"name": "r²SCAN+U+rVV10 (U = 3 eV on Cu)", "program": "dft", "known_error": "In our tests on 74 crystals, none a known magnet or with a U, 83 quadrupole couplings lay typically 10% from the measured ones, but small ones can be far off, and in four salts with nearly degenerate d orbitals Fe's Mössbauer splittings were mostly 1.6 to 3 times too large."}, "notes": ["The gradients are for atoms at rest. Vzz is the tensor's principal value of largest size. A coupling is the size of eQVzz/h, for the isotope's tabulated quadrupole moment Q (Stone, IAEA, INDC(NDS)-0833, 2021). A site's number counts its element's sites in the structure's order.", "Spin–orbit coupling is left out, which can move the gradients at and beside I. In our tests it moved some heavy elements' by next to nothing, and Bi's in Bi₂Se₃ by over half.", "The gradients are those of the magnetic state, whose order, uneven filling of the orbitals or slight distortion can give a site a gradient or an asymmetry that the structure's symmetry forbids. Where it makes a site's atoms differ, the largest is given. An NQR line leaves out the hyperfine field of that order, which would split it.", "The remaining notes are on the crystal's structure and ground state.", "In our tests on ten oxides and oxychlorides of divalent Cu, the gap in r²SCAN with a U missed measured ones by 0.4 eV on average, and was from 1.0 too narrow to 0.4 too wide.", "With spin–orbit coupling a gap in r²SCAN+U+rVV10 is usually too narrow, so it needn't be nearer the real one than the gap without.", "r²SCAN+U+rVV10 can choose the wrong magnetic order, or give one to a crystal that really has none."], "caution": "The crystal's structure or ground state is in some doubt; see the notes after the results.", "structure": {"cell": {"a": 4.004, "c": 18.53}, "sites": [["Sr", "2a", 0, 0, 0], ["Sr", "2a", 0, 0, 0.1781], ["Cu", "2a", 0, 0, 0.588], ["O", "4b", 0, 0.5, 0.0878], ["I", "2a", 0, 0, 0.4049], ["Br", "2a", 0, 0, 0.751]], "relaxed_in": "r²SCAN+U+rVV10 (U = 3 eV on Cu)", "starting_structure": "a calculated one from the Open Quantum Materials Database"}, "values": {"sites": {"Sr1": {"Vzz_1e21_V_per_m2": 0.155, "asymmetry": 0.0, "isotope": "87Sr", "quadrupole_coupling_size_MHz": 1.14, "highest_NQR_line_MHz": 0.191}, "Sr2": {"Vzz_1e21_V_per_m2": 1.49, "asymmetry": 0.0, "isotope": "87Sr", "quadrupole_coupling_size_MHz": 11.0, "highest_NQR_line_MHz": 1.83}, "Cu": {"Vzz_1e21_V_per_m2": -10.3, "asymmetry": 0.0, "Vzz_axis": "along c", "isotope": "63Cu", "quadrupole_coupling_size_MHz": 54.7, "highest_NQR_line_MHz": 27.4}, "O": {"Vzz_1e21_V_per_m2": 10.8, "asymmetry": 0.29, "isotope": "17O", "quadrupole_coupling_size_MHz": 6.71, "highest_NQR_line_MHz": 1.98}, "I": {"Vzz_1e21_V_per_m2": 9.15, "asymmetry": 0.0, "isotope": "127I", "quadrupole_coupling_size_MHz": 152, "highest_NQR_line_MHz": 45.7}, "Br": {"Vzz_1e21_V_per_m2": -0.83, "asymmetry": 0.0, "isotope": "79Br", "quadrupole_coupling_size_MHz": 6.21, "highest_NQR_line_MHz": 3.1}}}, "ground_state": {"method": "r²SCAN+U+rVV10", "program": "dft", "energy_above_hull_meV_per_atom": 3, "magnetic_order": "antiferromagnetic"}, "notes_on_the_results": {"notes": ["By Löwdin's projections, Cu's d orbitals hold 9.35 electrons, and dxy + dx²−y² − (dxz + dyz)/2 − dz² is −0.56, with z along the axis of Vzz. These counts move charge from anions to cations, so they compare only between sites with like neighbours, and to about 0.03 electron. A positive imbalance makes Vzz more positive, but uneven p orbitals, which aren't counted, often outweigh it.", "The remaining notes are on the crystal's structure and ground state.", "The electrons with a U may settle in several states, and this is the lowest that a search found in this cell."]}, "run_times": {"this_property": ["r²SCAN+U+rVV10 single point with electric field gradients (14 atoms, 128 k-points, spin-polarised): 29 s on 16 vCPUs (AMD EPYC).", "r²SCAN+U+rVV10 single point (14 atoms, 128 k-points, spin-polarised): 21 s on 16 vCPUs (AMD EPYC).", "Together these used 13 vCPU-minutes."]}}